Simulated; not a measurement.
{"material": "amorphous SiO₂/largely crystalline HfO₂ with an oxide layer of 75% Te and 25% Dy", "family": "dipole layers between amorphous silica and largely crystalline hafnia", "design": {"dopant": "Te", "codopant": "Dy", "share": 25}, "added_cations_1e14_per_cm2": {"Dy": 1.81, "Te": 5.44}, "method": "Learned potentials made this structure. NEP89 quenched the two films, and PET-MAD relaxed them, and then, with every mass set to 25 u, melted the middle of the stack at 5000 K, held it at 3200 K for 4.5 ps, cooled it to 1400 K in 9 ps and then to 100 K, and relaxed it. r²SCAN in our DFT code at 500 eV (PAW, Γ point, dipole correction) then relaxed it for up to 12 steps, towards 0.12 eV/Å. Atoms tagged 0 stayed where the potentials put them, and those tagged 2 moved as one body. The undoped stacks' and crystalline oxides' values were calculated beforehand in our DFT code, with the same PAW files. A threshold shift is the vacuum step of a blank, which is the same stack with a layer of HfO₂, less this stack's. The learned potential is poor for open 4f shells, so it melted Y in place of Dy, and only the DFT relaxation tells the two apart. There Dy is trivalent, with its 4f electrons held in the core, so their levels are left out of the gap.", "check_against_measurements": "This method missed its check: for six elements, differences between mean shifts were 0.32 V off, where 0.25 was allowed and predicting no change gives 0.44. That supports a large change's direction, and not its size. The other quantities are unchecked. Measured with Dy alone, in other stacks: about −0.25 V from a 1 nm cap, of which an unknown share reached the interface (Van Elshocht et al., Journal of Vacuum Science and Technology B 27, 209, 2009). No measured shift was compared for Te.", "limits": "There is no silicon channel, gate metal or fixed charge, and the layer was put at the interface by hand. The potentials have no explicit long-range electrostatics. PET-MAD's energies favour large dipoles more than r²SCAN's do, so it probably exaggerates differences between layers. The slab's free faces can set its gap. The melt's height is fixed by an assumed volume for each oxide, which the added thickness mostly repeats.", "note": "This is one small glass. Its step scatters from glass to glass by 0.6 to 1.2 V, depending on the layer, so only the mean of many is a prediction. A state's shares are as our DFT code divides it among the atoms, and another division would give other shares.", "caution": "Some of these results are doubtful; see the notes after them.", "zero_of_the_shifts": "The blank only adds HfO₂ to HfO₂, which should shift nothing, yet its vacuum step lies 0.26 ± 0.05 V from that of the stack with no layer, for an unknown cause. So the zero of these shifts is unsure by about that much, and those from the blank were mostly more negative than the measured ones.", "threshold_shift_of_all_cells_V": {"mean": -0.775, "standard_error": 0.076, "cells": 127, "mean_from_the_stack_with_no_layer": -0.503}, "r2SCAN": {"vacuum_step_hafnia_less_silica_eV": -0.7, "slab_gap_eV": 1.391, "highest_filled_state_shares": {"Si": 0.0, "O": 0.38, "Hf": 0.01, "Te": 0.6, "Dy": 0.01}, "lowest_empty_state_shares": {"Si": 0.04, "O": 0.43, "Hf": 0.0, "Te": 0.53, "Dy": 0.0}, "threshold_shift_V": -1.382, "largest_force_left_eV_per_angstrom": 0.208, "dopants": {"Dy": {"effective_coordination_number": 6.67, "oxygen_bond_angstrom": 2.322, "share_of_its_oxygens_on_Si": 0.09, "share_of_its_oxygens_on_Hf": 0.73}, "Te": {"effective_coordination_number": 2.86, "oxygen_bond_angstrom": 1.906, "share_of_its_oxygens_on_Si": 0.33, "share_of_its_oxygens_on_Hf": 0.5}}, "Si_O_Si_bridges": 43, "oxygens_on_one_Si": 10, "O_O_bonds": 1}, "structure_from_the_learned_potentials": {"cell_angstrom": [10.5, 10.5, 30.0], "elements": "Si Si Si O O Si O Si O O O O O Si O Si O Si O O O Si O O Si O O O O O Si Si Si O Si Si O Si O O O O Si O Si O O O O O Si Si O O O Si Si O O O Si O O Si O O O O O O O O Hf O O O Hf O O O O O O O O O O O Hf Hf O O O O Hf O Hf Hf Hf Hf Hf O O O O Hf O Hf O Hf Hf O O O O Hf O O Hf O Hf Hf Hf O O Hf Hf O Hf Hf O O O O Hf O O O O O O O O O O Te O O O O O O O O Te O Te O Dy O Te Te O Dy O O Te", "tags": "10000010011110101010001000001111110011000001101000111111111011110110100012221221221222211111122111212121121212221121112221122111221221211122122111111111111111111111111", "positions_angstrom": [[0.642, 4.675, 11.134], [4.351, 6.326, 8.933], [2.448, 8.462, 8.085], [2.838, 4.144, 6.244], [7.627, 9.33, 5.387], [5.653, 1.527, 7.834], [5.348, 0.515, 9.068], [7.677, 0.293, 6.081], [6.146, 0.677, 6.514], [9.948, 3.526, 11.128], [7.208, 4.817, 11.939], [3.964, 6.386, 10.525], [0.741, 5.115, 12.719], [7.079, 5.138, 6.187], [8.261, 9.448, 12.605], [1.261, 4.443, 6.494], [2.011, 3.92, 10.684], [0.442, 7.311, 6.435], [4.574, 5.487, 12.931], [1.574, 8.473, 6.701], [0.241, 3.421, 5.693], [9.214, 2.897, 6.009], [7.109, 0.853, 14.175], [8.537, 1.519, 5.35], [8.112, 7.9, 6.017], [5.745, 7.101, 8.775], [7.882, 7.853, 7.638], [10.353, 6.924, 7.886], [0.949, 1.511, 10.412], [0.257, 9.159, 12.777], [0.143, 7.383, 9.462], [9.43, 8.496, 12.037], [7.544, 6.372, 11.562], [0.344, 6.0, 10.298], [7.291, 6.694, 8.627], [4.309, 4.074, 6.923], [0.6, 1.085, 16.95], [7.038, 9.749, 13.665], [3.362, 9.729, 8.432], [4.557, 2.524, 7.235], [8.149, 4.062, 5.625], [8.451, 0.153, 7.499], [8.473, 1.536, 8.367], [9.712, 8.358, 10.437], [3.875, 0.226, 9.606], [7.405, 5.312, 7.779], [1.474, 8.291, 9.373], [3.285, 7.091, 7.999], [7.002, 2.208, 8.437], [9.685, 7.836, 5.582], [4.614, 6.809, 11.941], [9.996, 1.868, 11.012], [8.001, 6.423, 10.027], [1.461, 0.704, 14.22], [9.918, 6.272, 14.855], [0.088, 0.125, 13.558], [4.284, 9.664, 12.535], [8.923, 1.337, 9.939], [3.706, 10.137, 11.101], [4.376, 4.826, 8.357], [2.951, 1.003, 14.819], [6.181, 7.197, 11.77], [3.795, 10.494, 13.845], [1.96, 2.583, 9.757], [0.984, 4.418, 8.114], [1.507, 3.028, 8.242], [8.816, 6.962, 12.402], [9.368, 2.627, 7.607], [0.79, 8.674, 16.529], [7.318, 6.586, 5.452], [1.026, 5.926, 5.856], [5.529, 4.662, 5.997], [1.116, 9.701, 20.527], [3.76, 6.302, 22.827], [6.247, 1.055, 24.586], [3.76, 9.801, 22.829], [9.142, 4.753, 19.296], [6.29, 6.302, 22.63], [1.042, 6.298, 22.65], [2.328, 4.382, 20.749], [6.246, 4.553, 24.584], [3.448, 1.048, 24.647], [3.375, 2.579, 14.636], [8.687, 8.049, 24.65], [1.002, 4.548, 24.607], [6.247, 8.058, 24.579], [9.016, 2.795, 22.835], [8.516, 2.196, 16.324], [6.259, 10.008, 20.499], [9.157, 8.056, 19.359], [8.784, 7.703, 17.302], [8.222, 6.436, 20.149], [5.029, 4.574, 20.752], [6.289, 9.808, 22.625], [2.299, 6.299, 24.23], [5.707, 6.843, 18.587], [1.441, 6.223, 20.541], [10.318, 2.969, 16.821], [10.134, 1.046, 23.13], [3.773, 0.934, 18.356], [7.54, 9.8, 24.214], [5.294, 8.026, 20.933], [1.044, 9.8, 22.649], [7.34, 4.135, 19.685], [3.306, 0.678, 16.377], [2.298, 2.797, 24.23], [7.472, 8.979, 19.271], [10.131, 4.546, 23.132], [6.902, 0.149, 16.929], [7.54, 6.299, 24.217], [2.299, 9.799, 24.23], [9.016, 9.797, 22.833], [10.221, 3.035, 18.904], [0.28, 1.015, 20.985], [6.291, 2.798, 22.627], [0.998, 2.821, 20.497], [2.576, 10.131, 19.236], [1.906, 6.47, 16.197], [7.539, 2.796, 24.216], [3.447, 8.049, 24.646], [4.878, 4.551, 23.111], [6.262, 6.234, 20.364], [10.331, 6.556, 16.78], [1.044, 2.793, 22.648], [3.762, 2.8, 22.831], [6.283, 2.593, 20.472], [3.68, 4.176, 19.175], [10.314, 4.587, 20.96], [4.877, 8.053, 23.108], [4.879, 1.051, 23.11], [0.058, 3.536, 14.844], [1.003, 8.05, 24.607], [8.686, 4.546, 24.648], [2.906, 6.057, 19.039], [10.132, 8.049, 23.132], [0.104, 6.416, 18.902], [2.541, 2.414, 19.205], [6.789, 8.748, 14.885], [1.003, 1.05, 24.607], [8.689, 1.045, 24.649], [5.07, 2.518, 18.828], [9.017, 6.298, 22.838], [3.446, 4.55, 24.645], [1.691, 3.777, 16.875], [10.303, 8.092, 21.025], [6.765, 1.668, 15.89], [7.478, 1.08, 20.36], [9.951, 1.216, 12.507], [6.409, 3.901, 14.448], [2.323, 8.0, 20.737], [3.296, 1.744, 9.63], [9.656, 10.334, 14.851], [4.939, 1.033, 21.009], [5.112, 9.934, 18.758], [5.715, 3.91, 12.788], [3.909, 8.289, 16.805], [3.021, 4.302, 15.658], [10.415, 9.572, 18.866], [3.81, 8.081, 19.141], [9.391, 4.828, 17.223], [9.898, 10.172, 16.825], [9.659, 4.765, 13.78], [4.214, 4.284, 17.07], [6.527, 8.533, 17.111], [5.858, 9.828, 12.542], [3.883, 8.061, 12.673], [2.503, 8.174, 15.61]]}, "structure_after_r2SCAN": {"cell_angstrom": [10.5, 10.5, 30.0], "elements": "Si Si Si O O Si O Si O O O O O Si O Si O Si O O O Si O O Si O O O O O Si Si Si O Si Si O Si O O O O Si O Si O O O O O Si Si O O O Si Si O O O Si O O Si O O O O O O O O Hf O O O Hf O O O O O O O O O O O Hf Hf O O O O Hf O Hf Hf Hf Hf Hf O O O O Hf O Hf O Hf Hf O O O O Hf O O Hf O Hf Hf Hf O O Hf Hf O Hf Hf O O O O Hf O O O O O O O O O O Te O O O O O O O O Te O Te O Dy O Te Te O Dy O O Te", "tags": "10000010011110101010001000001111110011000001101000111111111011110110100012221221221222211111122111212121121212221121112221122111221221211122122111111111111111111111111", "positions_angstrom": [[0.61, 4.641, 11.102], [4.351, 6.326, 8.933], [2.448, 8.462, 8.085], [2.838, 4.144, 6.244], [7.627, 9.33, 5.387], [5.653, 1.527, 7.834], [5.343, 0.519, 9.065], [7.677, 0.293, 6.081], [6.146, 0.677, 6.514], [9.931, 3.492, 10.936], [7.212, 4.781, 11.904], [3.949, 6.336, 10.499], [0.626, 4.938, 12.706], [7.079, 5.138, 6.187], [8.153, 9.464, 12.425], [1.261, 4.443, 6.494], [1.997, 3.906, 10.656], [0.442, 7.311, 6.435], [4.567, 5.422, 12.883], [1.574, 8.473, 6.701], [0.241, 3.421, 5.693], [9.214, 2.897, 6.009], [6.927, 0.825, 14.048], [8.537, 1.519, 5.35], [8.112, 7.9, 6.017], [5.745, 7.101, 8.775], [7.882, 7.853, 7.638], [10.353, 6.924, 7.886], [0.949, 1.472, 10.343], [0.163, 9.162, 12.647], [0.144, 7.377, 9.466], [9.343, 8.499, 11.95], [7.534, 6.341, 11.55], [0.374, 6.013, 10.317], [7.291, 6.694, 8.627], [4.309, 4.074, 6.923], [0.256, 0.715, 16.9], [6.942, 9.734, 13.523], [3.362, 9.729, 8.432], [4.557, 2.524, 7.235], [8.149, 4.062, 5.625], [8.451, 0.153, 7.499], [8.473, 1.536, 8.367], [9.654, 8.349, 10.342], [3.859, 0.237, 9.597], [7.405, 5.312, 7.779], [1.472, 8.29, 9.364], [3.285, 7.091, 7.999], [7.002, 2.208, 8.437], [9.685, 7.836, 5.582], [4.604, 6.75, 11.922], [9.995, 1.836, 10.949], [7.997, 6.382, 10.006], [1.35, 0.655, 14.11], [9.576, 5.905, 14.723], [-0.017, 0.082, 13.496], [4.197, 9.624, 12.474], [8.913, 1.272, 9.904], [3.597, 10.146, 11.058], [4.376, 4.826, 8.357], [2.824, 0.871, 14.759], [6.16, 7.149, 11.725], [3.705, 10.386, 13.791], [1.955, 2.574, 9.739], [0.984, 4.418, 8.114], [1.504, 3.022, 8.214], [8.789, 6.973, 12.349], [9.368, 2.627, 7.607], [0.116, 8.345, 16.229], [7.318, 6.586, 5.452], [1.026, 5.926, 5.856], [5.529, 4.662, 5.997], [0.706, 9.327, 20.314], [3.322, 5.925, 22.643], [5.81, 0.678, 24.402], [3.322, 9.424, 22.645], [8.741, 4.438, 19.084], [5.852, 5.925, 22.446], [0.605, 5.921, 22.466], [1.859, 4.032, 20.558], [5.809, 4.176, 24.4], [3.01, 0.671, 24.463], [3.3, 2.428, 14.613], [8.249, 7.672, 24.466], [0.564, 4.171, 24.423], [5.809, 7.681, 24.396], [8.579, 2.418, 22.651], [8.284, 1.968, 16.22], [5.837, 9.651, 20.326], [8.713, 7.709, 19.168], [8.3, 7.286, 17.204], [7.808, 6.09, 19.996], [4.577, 4.182, 20.586], [5.851, 9.432, 22.442], [1.861, 5.922, 24.046], [5.368, 6.519, 18.468], [1.029, 5.901, 20.358], [10.136, 2.64, 16.776], [9.697, 0.669, 22.946], [3.39, 0.562, 18.254], [7.102, 9.423, 24.03], [4.867, 7.664, 20.769], [0.606, 9.423, 22.465], [6.928, 3.799, 19.509], [3.072, 0.479, 16.304], [1.861, 2.42, 24.046], [7.09, 8.726, 19.1], [9.694, 4.169, 22.948], [6.365, 0.045, 16.772], [7.102, 5.922, 24.033], [1.861, 9.422, 24.046], [8.578, 9.42, 22.649], [9.79, 2.674, 18.79], [-0.148, 0.632, 20.83], [5.854, 2.421, 22.443], [0.56, 2.449, 20.344], [2.178, 9.707, 19.032], [1.59, 6.137, 16.234], [7.102, 2.419, 24.032], [3.009, 7.672, 24.462], [4.44, 4.174, 22.927], [5.852, 5.832, 20.178], [10.032, 6.385, 16.612], [0.606, 2.416, 22.464], [3.325, 2.423, 22.647], [5.841, 2.266, 20.271], [3.196, 3.792, 18.959], [9.855, 4.231, 20.795], [4.439, 7.676, 22.924], [4.442, 0.674, 22.926], [0.099, 3.282, 14.835], [0.565, 7.673, 24.423], [8.248, 4.169, 24.464], [2.517, 5.71, 18.923], [9.695, 7.672, 22.948], [-0.284, 6.104, 18.744], [2.14, 1.964, 19.179], [6.702, 8.692, 14.701], [0.566, 0.674, 24.423], [8.252, 0.668, 24.465], [4.639, 2.204, 18.632], [8.579, 5.921, 22.654], [3.008, 4.173, 24.461], [1.559, 3.403, 17.042], [9.893, 7.722, 20.854], [6.512, 1.577, 15.784], [7.033, 0.755, 20.214], [9.899, 1.236, 12.439], [6.474, 3.904, 14.39], [1.929, 7.654, 20.557], [3.308, 1.766, 9.588], [9.448, 10.32, 14.684], [4.491, 0.677, 20.817], [4.74, 9.578, 18.607], [5.718, 3.873, 12.772], [3.921, 7.922, 16.61], [2.68, 4.16, 15.646], [9.992, 9.207, 18.7], [3.438, 7.701, 18.884], [9.164, 4.494, 17.072], [9.541, 9.815, 16.628], [9.582, 4.358, 13.735], [3.966, 4.206, 16.969], [6.174, 8.35, 16.919], [5.763, 9.806, 12.382], [3.832, 8.017, 12.553], [2.788, 7.339, 15.185]]}, "notes_on_the_results": {"known_limit": "Where our DFT code holds a lanthanide's 4f shell in the core, it uses pslibrary's PAW files with an added f projector. That projector was set by agreement with VASP, so a repeat in VASP isn't wholly independent. "}, "run_times": ["melt and quench of 2 cells with the learned potential PET-MAD, 64 runs (167 atoms): 2,079 to 9,464 s each on 4 vCPUs (AMD EPYC, Intel Xeon).", "r²SCAN relaxation in our DFT code, 127 runs (167 atoms): 166 to 764 s each on 16 vCPUs (AMD EPYC, Intel Xeon).", "HSE06 single point in our DFT code, 4 runs (167 atoms): 463 to 773 s each on 16 vCPUs (AMD EPYC)."]}